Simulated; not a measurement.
{"formula": "Mg6NiPd5", "space_group": "Cmmm", "property": "optical response and colour of a metal", "method": {"name": "r²SCAN", "program": "dft", "known_error": "In our tests on 21 metals, its reflectance near 633 nm missed the measured one by 4 percentage points in the median, but by 19 to 28 in copper, TiN and AuAl₂, and in an earlier test by 38 in VN."}, "notes": ["The spectrum is that of independent particles, without local fields or spin–orbit coupling. The free electrons' damping isn't calculated, but taken as 0.1 eV. The transitions between bands are smeared by 0.1 eV, and their lifetimes, which would smooth peaks and dips, are left out.", "A reflectance is a flat surface's at normal incidence, and the colour is that of its mirror reflection in daylight. They and ε are means over polarisations. The film is free-standing and has that mean ε, and the sunlight is AM1.5G. The sphere is far smaller than the wavelength, and a value for a range is a mean over photon energy.", "The lowest plasmon is taken as the first energy at which ε₁ rises through zero with an ε₂ under 2, or under 5 if that zero is sharp. The strongest peak of energy loss can lie far higher. Over 8 eV ε₁ often grazes zero, so the plasmon can be many eV wide, and another zero could have counted. Its energy hasn't been tested against measurement."], "structure": {"cell": {"a": 4.293, "b": 12.883, "c": 6.671}, "sites": [["Mg", "4k", 0, 0, 0.2463], ["Mg", "8n", 0, 0.3349, 0.2472], ["Ni", "2b", 0.5, 0, 0], ["Pd", "2c", 0.5, 0, 0.5], ["Pd", "4i", 0, 0.1646, 0], ["Pd", "4j", 0, 0.1672, 0.5]], "relaxed_in": "r²SCAN", "starting_structure": "a calculated one from the Alexandria database"}, "values": {"unscreened_plasma_energy_of_free_electrons_eV": 6.47, "least_unscreened_plasma_energy_over_polarisations_eV": 5.79, "polarisation_of_plasmon_and_onset": "along c", "lowest_plasmon_eV": 12.76, "interband_onset_eV": null, "reflectance_percent": {"450 nm": 53, "550 nm": 64, "633 nm": 67, "650 nm": 68}, "permittivity_at_633_nm": {"ε1": -10, "ε2": 12}, "interband_ε2": {"0.5 eV": 50, "0.75 eV": 29, "1 eV": 19, "1.25 eV": 15, "1.5 eV": 13, "2 eV": 11, "3 eV": 8.6, "5 eV": 3.9}, "plasmonic_quality_−ε1/ε2_at_633_nm": 0.84, "colour_CIELAB": {"L*": 84, "a*": -1, "b*": 10, "C*": 10}, "sunlight_absorbed_by_an_opaque_piece_percent": 28, "daylight_through_a_10_nm_film_percent": 36, "width_of_hyperbolic_range_eV": 0.0, "absorption_of_a_small_sphere_in_water_um2_per_um3": {"400 to 700 nm": 26, "700 to 1350 nm": 4.4}, "mean_interband_ε2_from_800_to_2500_nm": 23}, "ground_state": {"method": "r²SCAN", "program": "dft", "energy_above_hull_meV_per_atom": 17, "magnetic_order": "none"}, "notes_on_the_results": {"notes": ["The free electrons' plasma energy is 6.47 eV (5.8 along a, 5.8 along b and 7.6 along c). The plasmon is given for light polarised along c, where the crystal conducts best. That polarisation's ε₁ first rises through zero at 7.24 eV, but with an ε₂ of 2.1 that is too damped to count as a plasmon. With such a loss a zero counts only if its width is under a fifth of its energy, and this one's width is 4.76 eV. The lowest zero that is sharp, or has little loss, is the plasmon at 12.76 eV.", "For light polarised along c, the ε₂ of the transitions between bands is already over 1 at 0.3 eV, the lowest energy that is looked at, so no onset is given. A clear window, in which it stays under 1 just above the plasmon, is looked for only where the plasmon lies under 5 eV.", "At 633 nm, by axis, ε is −8.8 + 14i along a, −9.0 + 14i along b and −13 + 8.9i along c. Depending on the polarisation, it reflects 63% along a, 64% along b and 75% along c, a contrast of 12 points.", "The absorption of a small sphere of it in water has no strong, clear peak between 0.5 and 5 eV, but rises to 118 μm² per μm³ by 5 eV. The sphere's plasmon needs ε₁ near −3.5 and a small ε₂.", "From 6.95 eV to 7.24 eV, ε₁ is negative for one polarisation and positive for another. But to count as hyperbolic it has to be larger in size than ε₂ in both, and no such range is 0.05 eV wide. Within that stretch it comes nearest at 7.10 eV, where ε is 0.13 + 2.2i along a, 0.08 + 2.2i along b and −0.13 + 2.1i along c."]}, "run_times": {"this_property": ["r²SCAN single point with independent-particle optics (12 atoms, 320 k-points, 80-point k-mesh for the optics, 174 bands, k·p interpolation between the k-points): 2.3 min on 4 vCPUs (AMD EPYC)."]}}